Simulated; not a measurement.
{"formula": "MgAl10O16", "space_group": "R3m", "property": "Seebeck coefficient against doping and temperature", "of": {"carriers": "holes"}, "method": {"name": "Boltzmann equation at a constant relaxation time, on HSE06's bands with spin–orbit coupling, as our own script fitted them to its levels and r²SCAN's", "program": "The DFT code and BoltzTraP2 26.3.1", "known_error": "In our only tests with gaps over 1 eV in r²SCAN, on three oxides and TiCoSb, whose gaps reach 2.2 eV, it fell short of all 14 measured coefficients, typically by a third. Our checks add no k-points between the lines that a note describes, so a value can occasionally be off by several times what they show, above all where many bands cross near an edge, as in a supercell."}, "notes": ["But for a few atoms, the crystal's cell is nearly 2 copies of a smaller one. The smaller cell's bands and phonon branches are folded into this one's zone, so a gap may be direct, or a state or mode lie at Γ, only by that folding.", "Each mass is that of one parabolic band with as many holes and the same conductivity or Seebeck coefficient.", "The values without an axis are for grains of all orientations side by side.", "While one sign of carrier conducts, the coefficient depends on how the relaxation time changes with energy, and not on its length. The second set of values has scattering in proportion to the density of states, which in doped crystals missed measurements by more, nearly always falling short, and sometimes had the wrong sign.", "Doping only moves the Fermi level in the static crystal's bands, which is crude at 10²¹ per cm³. Phonon drag and polarons are left out, and whether the crystal can be so doped or so heated isn't calculated.", "The remaining notes are on the crystal's structure and ground state.", "The gap in r²SCAN is typically 20 to 30% too narrow, by our tests."], "caution": "Some of these results are doubtful; see the notes after them.", "values": {"net_doping_per_cm3": [1e+18, 1e+19, 1e+20, 1e+21], "seebeck_coefficient_microvolt_per_K": {"300 K": [742, 544, 346, 150], "600 K": [784, 585, 386, 185], "900 K": [813, 615, 416, 217]}, "seebeck_coefficient_with_scattering_by_density_of_states_microvolt_per_K": {"300 K": [705, 506, 310, 128], "600 K": [791, 593, 395, 203], "900 K": [829, 631, 432, 236]}, "seebeck_coefficient_by_axis_microvolt_per_K": {"a": {"300 K": [743, 544, 346, 150], "600 K": [781, 583, 384, 182], "900 K": [805, 607, 408, 207]}, "c": {"300 K": [739, 541, 343, 148], "600 K": [791, 592, 394, 195], "900 K": [837, 639, 440, 245]}}, "conductivity_over_relaxation_time_1e18_per_ohm_m_s": {"300 K": [0.0055, 0.055, 0.55, 4.8], "600 K": [0.0034, 0.034, 0.34, 3.1], "900 K": [0.0025, 0.025, 0.25, 2.3]}, "conductivity_over_relaxation_time_by_axis_1e18_per_ohm_m_s": {"a": {"300 K": [0.0064, 0.064, 0.63, 5.5], "600 K": [0.004, 0.04, 0.39, 3.5], "900 K": [0.0029, 0.029, 0.28, 2.6]}, "c": {"300 K": [0.0039, 0.039, 0.38, 3.3], "600 K": [0.0024, 0.024, 0.24, 2.2], "900 K": [0.0019, 0.019, 0.19, 1.8]}}, "fermi_level_below_the_valence_band_top_eV": {"300 K": [-0.17, -0.11, -0.05, 0.02], "600 K": [-0.39, -0.27, -0.15, -0.02], "900 K": [-0.62, -0.45, -0.27, -0.08]}, "conductivity_mass_in_electron_masses": {"300 K": [5.1, 5.1, 5.2, 5.9], "600 K": [8.2, 8.2, 8.3, 9.2], "900 K": [11, 11, 11, 12]}, "seebeck_mass_in_electron_masses": {"300 K": [6.9, 6.9, 6.8, 6.1], "600 K": [4.7, 4.7, 4.7, 4.2], "900 K": [4.0, 4.0, 3.9, 3.7]}, "highest_power_factor_over_relaxation_time_1e10_W_per_m_K2_s": {"300 K": 11, "600 K": 11, "900 K": 11}, "doping_at_that_power_factor_per_cm3": {"300 K": 6e+20, "600 K": 9e+20, "900 K": 1e+21}, "seebeck_coefficient_at_that_power_factor_microvolt_per_K": {"300 K": 189, "600 K": 198, "900 K": 217}, "gap_of_these_bands_eV": 6.57}, "structure": {"cell": {"a": 5.659, "c": 27.115}, "sites": [["Mg", "3a", 0, 0, 0.0002], ["Al", "3a", 0, 0, 0.1186], ["Al", "3a", 0, 0, 0.3121], ["Al", "3a", 0, 0, 0.5], ["Al", "3a", 0, 0, 0.6207], ["Al", "9b", 0.1613, 0.8387, 0.8894], ["Al", "9b", 0.168, 0.832, 0.3964], ["O", "3a", 0, 0, 0.1873], ["O", "3a", 0, 0, 0.4343], ["O", "3a", 0, 0, 0.6873], ["O", "3a", 0, 0, 0.9275], ["O", "9b", 0.1542, 0.8458, 0.2675], ["O", "9b", 0.1654, 0.8346, 0.7625], ["O", "9b", 0.1659, 0.8341, 0.5236], ["O", "9b", 0.1871, 0.8129, 0.0214]], "relaxed_in": "r²SCAN", "starting_structure": "a calculated one from the Materials Project"}, "ground_state": {"method": "r²SCAN", "program": "dft", "energy_above_hull_meV_per_atom": 30, "magnetic_order": "none"}, "notes_on_the_results": {"notes": ["The holes are so heavy that they may hop rather than move in bands, which the calculation assumes.", "The bands are r²SCAN's, corrected by a fit to HSE06's own levels at 35 k-points. Near the edges the fit misses a point that is left out of it by about 1 meV, on average.", "The bands have a gap of 6.57 eV, against a gap of 5.55 eV in r²SCAN with spin–orbit coupling.", "Within 0.3 eV of their top, the valence bands have maxima at the zone-boundary point k = (0, 0.5, 1) (3 valleys) and at Γ (one valley, 0.12 eV lower). Here k is in the reciprocal axes of the conventional cell. Valleys with a barrier of under 15 meV between them count as one. Where two bands cross, the interpolation can make the crossing look like a valley.", "The sums count the calculated bands' states within 1.2 eV of the band edges, with BoltzTraP2's limit on the Fermi function's argument (fd._FD_XMAX) set to 60. For the second set, our script finds the mean squared velocity at each energy in bins of 0.005 meV, on up to eight randomly shifted k-meshes.", "BoltzTraP2 interpolated the bands from 214 k-points that symmetry leaves distinct, and misses further points near the edges by about 1 meV. The crystal's lattice planes lie up to 9.0 Å apart, so each k-point near a band edge was put on a line of 16 across the zone, at right angles to those planes. As a check, the sums were repeated with lines of half as many, and with a Fourier series that is smoother from one line to the next, each time with other random shifts. That changes the given tables of Seebeck coefficients and conductivities by 1% or less, with a coefficient's size taken as at least 86 μV/K and at most 500.", "The highest power factor is sought among the dopings of 10¹⁷ to 10²¹ per cm³ that give the coefficient the carriers' own sign, and leave the Fermi level within 0.5 eV of the gap. At 900 K it is still rising at one of those limits."]}, "run_times": {"this_property": ["r²SCAN+SOC single point with band energies, 6 runs (27 atoms, 32 k-points): from 15 s (bands at 5 k-points) to 2.6 min (bands at 77 k-points) on 16 vCPUs, summing to 6.4 min.", "Gaussian-process model of a hybrid's correction to the bands, 3 runs: 1 s each on 4 vCPUs (AMD EPYC), summing to 3 s.", "HSE06+SOC single point with band energies, 3 runs (27 atoms, 25 k-points, light settings): from 4.6 min (bands at 9 k-points) to 6.1 min (bands at 12 k-points) on 16 vCPUs (AMD EPYC), summing to 16 min.", "BoltzTraP2, band interpolation and Boltzmann transport, 3 runs (27 atoms, 18 bands): from 27 s to 47 s (both of those: 214 irreducible k-points) on 4 vCPUs (AMD EPYC), summing to 1.8 min.", "BoltzTraP2, band interpolation and search for valleys (27 atoms, 18 bands, 66 irreducible k-points): 4 s on 4 vCPUs (AMD EPYC).", "Together these used 6.2 vCPU-hours."]}}